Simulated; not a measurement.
{"formula": "Ag2CdSiSeS3", "space_group": "Cm", "property": "lattice thermal conductivity", "of": {"temperature_K": 600}, "method": {"name": "the phonons' Boltzmann equation with three-phonon, four-phonon and isotope scattering, and wave-like tunnelling between branches, on forces from r²SCAN", "program": "The DFT code, phono3py 4.13 and FourPhonon 1.3, with our own scripts for the force constants", "known_error": "In our tests near 300 K, some in PBEsol, crystals that were too anharmonic for this method or had imaginary modes came out at 0.3 to 4 times the measured value."}, "notes": ["Se and S are ordered here on sites with like surroundings, over which a real sample may mix them at random. The conductivity is the ordered model's. Scattering by disorder is left out, so the disordered alloy's may be several times lower, above all where it mixes unlike masses.", "Wavevectors q are in the reciprocal axes of the conventional cell.", "The remaining notes are on the crystal's structure and ground state.", "r²SCAN puts Cu's and Ag's filled d levels too high, so such a compound's gap is typically 0.6 to 1.1 eV too narrow, and can close."], "caution": "Some of these results are doubtful; see the notes after them.", "values": {"conductivity_W_per_m_K": null}, "structure": {"cell": {"a": 8.005, "b": 7.876, "c": 7.055, "beta": 124.02}, "sites": [["Ag", "4b", 0, 0.2284, 0], ["Cd", "2a", 0.4811, 0, 0.4862], ["Si", "2a", 0.9773, 0, 0.4823], ["Se", "2a", 0.321, 0, 0.7285], ["S", "2a", 0.8676, 0, 0.6972], ["S", "4b", 0.3756, 0.2827, 0.2621]], "relaxed_in": "r²SCAN", "starting_structure": "a calculated one from the Open Quantum Materials Database"}, "ground_state": {"method": "r²SCAN", "program": "dft", "energy_above_hull_meV_per_atom": 25, "magnetic_order": "none"}, "notes_on_the_results": {"notes": ["The conductivity isn't settled, since in displacements as large as thermal motion's at 600 K the cubic forces are 30.9% of the harmonic ones, and we trust force constants of the lattice at rest only up to 30%. The fitted force constants give no imaginary phonon.", "Its phonons' widths are on average 16.2% of their frequencies, counting none as over 100%, where we trust this perturbation theory only up to 8%. Without four-phonon scattering, whose calculated rates are unsure once they are so high, the mean width would be 9.0%. The solution itself came to 0.36 W/(m K), as a mean over directions. That and the figures below may be far off, and count as no values. In our tests, crystals that were too anharmonic mostly came out at 0.4 to 0.9 times their measured conductivities, but CuI at 4 times. The force constants were fitted to the forces in 178 randomly displaced supercells, with Born charges found by perturbation theory with r²SCAN.", "By direction, the solution came to 0.37 W/(m K) along a, 0.38 along b and 0.35 along c, and its principal values are 0.32, 0.38 and 0.38. The lowest lies 11° from the normal to a and b.", "The heat capacity is 1.75 MJ/(m³ K). In displacements as large as classical thermal motion's, the cubic forces are 31% of the harmonic ones. The strongest bonds set that figure, which says little of a loosely held atom. Over all the modes, most of which carry little heat, the phonons' widths are on average 16.2% of their frequencies, and would be 9.0% without four-phonon scattering. Four-phonon collisions make 47% of the scattering of those that carry the heat.", "Half of the heat is carried by phonons below 27 cm⁻¹, and nine tenths below 163, in a spectrum that reaches 523 and whose widest gap runs from 339 to 434. Half is carried by free paths of over 1.8 nm, in modes that hold 0.76% of the heat capacity. Half is carried by phonons that are faster than 1.5 km/s, and half by those that live longer than 1.4 ps. These medians follow whichever modes still carry the heat, so more scattering can raise them.", "By frequency, in steps of 50 cm⁻¹ from zero, the shares of the heat are 67, 20, 1, 3, 2, 1, 0, 0 and 1%, with 4% above 450. By branch, counted from the lowest at each wavevector, the first 6 carry 23, 26, 11, 2, 4 and 4%, and the other 18 together 29%.", "These are the 8 modes with the largest shares of the heat on this mesh of 1,458 wavevectors, each with its number of equivalent wavevectors, its frequency, speed and lifetime, and their joint share: branch 1 at q = (0, 1/9, 0), ×2, 7 cm⁻¹, 1.5 km/s, 54 ps, 4.5%; branch 3 at q = (1/9, 0, 0), ×2, 24 cm⁻¹, 3.9 km/s, 4.9 ps, 3.1%; branch 1 at q = (1/9, 1/9, −1/9), ×4, 12 cm⁻¹, 1.7 km/s, 14 ps, 2.6%; branch 1 at q = (1/9, 1/9, 0), ×4, 12 cm⁻¹, 1.6 km/s, 13 ps, 2.4%; branch 2 at q = (1/9, 0, −1/9), ×2, 10 cm⁻¹, 1.6 km/s, 21 ps, 2.2%; branch 1 at q = (1/9, 0, 0), ×2, 8 cm⁻¹, 1.5 km/s, 22 ps, 2.1%; branch 2 at q = (1/9, 1/9, −1/9), ×4, 16 cm⁻¹, 2.0 km/s, 7.6 ps, 2.1%; branch 2 at q = (0, 1/9, 0), ×2, 12 cm⁻¹, 2.5 km/s, 8.9 ps, 2.0%. The modes nearest Γ also stand for the longer waves that the mesh misses, so their shares, and those of the lowest frequencies, depend on the mesh. The four-phonon rates are sampled at random, so the lifetime and share of a mode that is scattered mostly that way can be far off.", "It would be 46% higher without four-phonon scattering, the same with one isotope of each element, and the same by relaxation times, which treat every collision as resisting the flow. Tunnelling between modes gives 61% of it, or 0.22 W/(m K), which is left out of the shares of the heat above. Our own correction for the longest sound waves, which phono3py's mesh samples poorly, gives 5% of the conductivity. In grains of 100 nm, whose walls scatter every phonon, it is 0.34 W/(m K), or 94% as much. Of the heat in those grains, tunnelling aside, half is carried below 31 cm⁻¹ and nine tenths below 178, and the lowest three branches carry 57%. With the bulk crystal's tunnelling, the conductivity within such a grain is 0.36 W/(m K) along a, 0.36 along b and 0.33 along c. Tunnelling isn't calculated again for the mean values without four-phonon scattering, with one isotope of each element and in grains, but is held at 0.22 W/(m K).", "By the fitted force constants, the lowest optical mode at Γ is 35 cm⁻¹, with 51% of its kinetic energy on Ag, 31% on Cd and 11% on Se; and the lowest mode of the waves that double the cell, at q = (1/2, 1/2, 1/2), is 21 cm⁻¹, with 70% of its kinetic energy on Ag, 11% on Se and 11% on Cd. Under 40 cm⁻¹ the fit can be off by tens of cm⁻¹, and can hide a weak instability.", "At 600 K its phonons are strongly damped. Heat then also shifts their frequencies, which is left out, and can change the value by a third or more.", "A separate calculation of its harmonic spectrum, by frozen waves, found no imaginary mode at its own wavevectors."]}, "run_times": {"this_property": ["Drawing of randomly displaced supercells: 1 s on 4 vCPUs (Intel Xeon).", "r²SCAN single point, 108 runs: from 8 s (40 atoms, 9 k-points) to 22 s (40 atoms, 16 k-points) on 16 vCPUs (AMD EPYC), summing to 24 min.", "r²SCAN single point, 74 runs: from 18 s (24 atoms, 9 k-points) to 34 s (32 atoms, 9 k-points) on 4 vCPUs (AMD EPYC), summing to 32 min.", "r²SCAN DFPT permittivity and Born charges with their ground state (8 atoms, 128 k-points, further k-points of its own for the field's response): 66 s on 16 vCPUs (AMD EPYC).", "phono3py and FourPhonon, phonon Boltzmann transport with three-phonon scattering and randomly sampled four-phonon processes, after a fit of force constants to given forces (8 atoms, 1,458 three-phonon q-points): 5.7 min on 16 vCPUs (AMD EPYC).", "Together these used 10 vCPU-hours."]}}